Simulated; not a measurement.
{"formula": "FeCoRh", "space_group": "I4mm", "property": "optical response and colour of a metal", "method": {"name": "r²SCAN", "program": "dft", "known_error": "In our tests on 21 metals, its reflectance near 633 nm missed the measured one by 4 percentage points in the median, but by 19 to 28 in copper, TiN and AuAl₂, and in an earlier test by 38 in VN."}, "notes": ["The spectrum is that of independent particles, without local fields or spin–orbit coupling. The free electrons' damping isn't calculated, but taken as 0.1 eV. The transitions between bands are smeared by 0.1 eV, and their lifetimes, which would smooth peaks and dips, are left out.", "A reflectance is a flat surface's at normal incidence, and the colour is that of its mirror reflection in daylight. They and ε are means over polarisations. The film is free-standing and has that mean ε, and the sunlight is AM1.5G. The sphere is far smaller than the wavelength, and a value for a range is a mean over photon energy. The dip is the lowest clear local minimum from 390 to 750 nm, and its place is only rough.", "These are the figures of the magnetic order that is given, and can change much with that order. The plasma energy and colour can be far off if the moments are false.", "The lowest plasmon is taken as the first energy at which ε₁ rises through zero with an ε₂ under 2, or under 5 if that zero is sharp. The strongest peak of energy loss can lie far higher. Over 8 eV ε₁ often grazes zero, so the plasmon can be many eV wide, and another zero could have counted. Its energy hasn't been tested against measurement.", "The remaining notes are on the crystal's structure and ground state.", "r²SCAN puts the magnetic metals Cr, Fe and Co too low in energy beside many of their compounds, so one that has been made can seem unstable, most of all where that element is among its competing phases.", "r²SCAN can give a metal moments that are too large, or that the real one lacks, and can choose the wrong order."], "caution": "The crystal's structure or ground state is in some doubt; see the notes after the results.", "values": {"unscreened_plasma_energy_of_free_electrons_eV": 5.87, "polarisation_of_plasmon_and_onset": "none, as they are those of the mean ε", "lowest_plasmon_eV": 8.61, "interband_onset_eV": null, "reflectance_percent": {"450 nm": 55, "550 nm": 58, "633 nm": 60, "650 nm": 60}, "permittivity_at_633_nm": {"ε1": -3.5, "ε2": 25}, "dip_in_reflectance": {"wavelength_nm": 460, "reflectance_percent": 55}, "interband_ε2": {"0.5 eV": 17, "0.75 eV": 30, "1 eV": 37, "1.25 eV": 37, "1.5 eV": 34, "2 eV": 24, "3 eV": 23, "5 eV": 6.3}, "plasmonic_quality_−ε1/ε2_at_633_nm": 0.14, "colour_CIELAB": {"L*": 80, "a*": 2, "b*": 2, "C*": 3}, "sunlight_absorbed_by_an_opaque_piece_percent": 37, "daylight_through_a_10_nm_film_percent": 19, "width_of_hyperbolic_range_eV": 0.0, "absorption_of_a_small_sphere_in_water_um2_per_um3": {"400 to 700 nm": 12, "700 to 1350 nm": 4.0}, "mean_interband_ε2_from_800_to_2500_nm": 33}, "structure": {"cell": {"a": 2.9, "c": 8.923}, "sites": [["Fe", "2a", 0, 0, 0], ["Co", "2a", 0, 0, 0.3504], ["Rh", "2a", 0, 0, 0.6721]], "relaxed_in": "r²SCAN", "starting_structure": "a calculated one from the Alexandria database"}, "ground_state": {"method": "r²SCAN", "program": "dft", "energy_above_hull_meV_per_atom": 8, "magnetic_order": "ferromagnetic"}, "notes_on_the_results": {"notes": ["With the transitions between bands, the lowest plasmon lies at 8.61 eV, where the mean ε₁ rises through zero and ε₂, with the free electrons' part, is 2.1. With such a loss a zero counts only if its width is under a fifth of its energy, and this one's width is 1.66 eV.", "Up to 8 eV, the mean ε₂ of the transitions between bands has local peaks of 39 at 1.1 eV and 3.8 at 7.4 eV. It is already over 1 at 0.3 eV, the lowest energy that is looked at, so no onset is given. A clear window, in which it stays under 1 just above the plasmon, is looked for only where the plasmon lies under 5 eV.", "The absorption of a small sphere of it in water has no strong, clear peak between 0.5 and 5 eV, but rises to 80 μm² per μm³ by 5 eV. The sphere's plasmon needs ε₁ near −3.5 and a small ε₂.", "From 1.01 eV to 1.59 eV, ε₁ is negative for one polarisation and positive for another. But to count as hyperbolic it has to be larger in size than ε₂ in both, and no such range is 0.05 eV wide. Within that stretch it comes nearest at 1.23 eV, where ε is −8.3 + 42i across c and 7.0 + 35i along c.", "The remaining notes are on the crystal's structure and ground state.", "The ground state leaves out spin–orbit coupling, which is strong on Rh, and can change or remove the moments, and with them the order and any gap."]}, "run_times": {"this_property": ["r²SCAN single point with independent-particle optics (3 atoms, 6,561 k-points, 57 bands, k·p interpolation between the k-points, spin-polarised): 5.9 min on 4 vCPUs (Intel Xeon)."]}}